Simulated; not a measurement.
{"formula": "Sr2GaRuO6", "space_group": "Fm-3m", "property": "phonon spectrum", "method": {"name": "harmonic phonons by finite displacements in r²SCAN", "program": "Our DFT code for the forces and phonopy 4.13 for the interpolation, with our own scripts for the force constants and sums", "known_error": "In our tests of r²SCAN, 11 of 136 crystals with a measured structure had an imaginary mode, and in 7 crystals whose lowest mode was at 20i to 73i cm⁻¹, VASP's lay within 9 cm⁻¹ of it."}, "notes": ["The force constants are from frozen waves at 4 distinct wavevectors, on a superlattice that is at least 11 Å across.", "Its magnetic state has less symmetry than its space group, as has any distortion that comes with it, which can split modes, and where it makes two kinds of one named point, the softer is listed.", "The LO–TO splitting is from Born charges and ε∞ found by perturbation theory in our DFT code with PBEsol+U, on the crystal as relaxed in PBEsol+U, with a U of 3.5 eV on Ru, so the longitudinal modes and the highest frequency are less sure than the rest.", "The zone's boundary is listed only where a wave doubles the cell.", "The dispersion's lines are in the reciprocal axes of the conventional cell, and run from Γ up to the wave that doubles the primitive cell. A point with * is interpolated, which is least sure for the lowest branches, and can make a real mode imaginary. At ζ = 0 the longitudinal modes have their shift for that direction. The moments make some equivalent directions unlike. Each line is only one of those, and its indices don't say which.", "A negative frequency is an imaginary one.", "The remaining notes are on the crystal's structure and ground state.", "r²SCAN can choose the wrong magnetic order, or give one to a crystal that really has none."], "caution": "Some of these results are doubtful; see the notes after them.", "structure": {"cell": {"a": 7.804}, "sites": [["Sr", "8c", 0.25, 0.25, 0.25], ["Ga", "4a", 0, 0, 0], ["Ru", "4b", 0.5, 0.5, 0.5], ["O", "24e", 0.2511, 0, 0]], "relaxed_in": "r²SCAN", "starting_structure": "a calculated one from the Alexandria database"}, "values": {"has_imaginary_modes": true, "most_imaginary_frequency_cm-1": -108, "most_imaginary_at": "Γ", "highest_frequency_cm-1": 819, "optical_frequencies_at_gamma_cm-1": [-108, -97, -97, 135, 136, 136, 138, 139, 139, 234, 234, 236, 250, 250, 254, 346, 346, 349, 391, 391, 393, 545, 555, 616, 616, 618, 819], "frequencies_at_zone_boundary_cm-1": {"X": [-76, 104, 107, 107, 118, 118, 138, 138, 170, 171, 245, 245, 248, 256, 256, 258, 258, 289, 303, 303, 374, 374, 415, 425, 556, 609, 609, 616, 718, 788], "L": [103, 104, 109, 110, 113, 125, 147, 148, 151, 154, 155, 197, 235, 243, 244, 246, 294, 302, 346, 346, 357, 361, 416, 425, 482, 486, 640, 644, 775, 809]}, "dispersion_cm-1": {"(ζ, 0, 0)": {"ζ = 0": [-108, -97, -97, 0, 0, 0, 135, 136, 136, 138, 139, 156, 234, 236, 250, 250, 254, 316, 346, 349, 391, 391, 393, 399, 545, 555, 616, 618, 737, 819], "ζ = 1/2*": [-80, 80, 81, 121, 124, 126, 127, 130, 130, 141, 141, 198, 246, 246, 253, 261, 265, 269, 331, 335, 386, 389, 406, 407, 552, 558, 611, 612, 745, 813], "ζ = 1": [-59, 105, 106, 107, 119, 120, 138, 141, 171, 173, 245, 246, 248, 256, 259, 263, 266, 287, 296, 303, 376, 376, 414, 424, 565, 610, 610, 615, 729, 787]}, "(ζ, ζ, 0)": {"ζ = 0": [-108, -97, -97, 0, 0, 0, 135, 136, 136, 138, 139, 156, 234, 236, 250, 250, 254, 316, 346, 349, 391, 391, 393, 399, 545, 555, 616, 618, 737, 819], "ζ = 1/2*": [93, 97, 111, 119, 127, 131, 134, 140, 145, 154, 155, 204, 226, 246, 251, 259, 273, 312, 331, 338, 364, 366, 418, 421, 483, 558, 609, 642, 763, 806], "ζ = 1": [-76, 104, 107, 107, 118, 118, 138, 138, 170, 171, 245, 245, 248, 256, 256, 258, 258, 289, 303, 303, 374, 374, 415, 425, 556, 609, 609, 616, 718, 788]}, "(ζ, ζ, ζ)": {"ζ = 0": [-108, -97, -97, 0, 0, 0, 135, 136, 136, 139, 139, 156, 234, 235, 250, 250, 254, 316, 346, 348, 391, 391, 393, 400, 545, 555, 616, 617, 737, 819], "ζ = 1/4*": [35, 64, 66, 67, 72, 117, 126, 129, 129, 148, 148, 159, 233, 240, 240, 276, 277, 296, 335, 338, 383, 384, 405, 413, 512, 519, 630, 633, 753, 818], "ζ = 1/2": [103, 104, 109, 110, 113, 125, 147, 148, 151, 154, 155, 197, 235, 243, 244, 246, 294, 302, 346, 346, 357, 361, 416, 425, 482, 486, 640, 644, 775, 809]}}, "density_of_states": {"bin_width_cm-1": 50, "percent_of_modes": [1, 5, 22, 10, 11, 10, 8, 7, 7, 1, 4, 2, 7, 0, 1, 4, 2], "percent_imaginary": 1.1}, "mean_frequency_cm-1": null, "zero_point_energy_meV_per_atom": null, "vibrational_entropy_J_per_K_mol_atoms": null, "isochoric_heat_capacity_J_per_K_mol_atoms": null}, "ground_state": {"method": "r²SCAN", "program": "our DFT code", "energy_above_hull_meV_per_atom": 0, "magnetic_order": "antiferromagnetic"}, "notes_on_the_results": {"notes": ["There are imaginary modes at 3 of the 4 wavevectors that were calculated. The lowest calculated mode is 108i cm⁻¹ at Γ. It has 100% of its kinetic energy on O. O moves furthest. So the crystal would distort at 0 K, unless zero-point motion prevents it. Heat can make such a structure stable, which harmonic phonons can't show.", "The optical frequencies at Γ are without the shift of the longitudinal modes, which takes none above the highest.", "The sums over the modes don't count as values, since they need every mode to be real. With every imaginary mode, which is 1.1% of all, taken as a real one of the same size, the sums over the zone give a mean frequency of 309 cm⁻¹, a zero-point energy of 57.4 meV per atom, and at 298 K an entropy of 23.1 and a heat capacity of 20.2 J/(K·mol of atoms). The lowest gap in the spectrum runs from 426 to 482 cm⁻¹.", "The forces are those of its calculated antiferromagnetic order at 0 K.", "The remaining notes are on the crystal's structure and ground state.", "Without a U, the gap in r²SCAN of a compound with moments on an open d shell can be several times too narrow.", "The ground state leaves out spin–orbit coupling, which is strong on Ru, and can change or remove the moments, and with them the order and any gap."]}, "run_times": {"this_property": ["Our DFT code, r²SCAN single point, 30 runs (spin-polarised): from 19 s (20 atoms, 256 k-points) to 2.0 min (40 atoms, 128 k-points) on 16 vCPUs (Intel Xeon), summing to 35 min.", "Our DFT code, PBEsol+U single point, 3 runs (20 atoms, spin-polarised): from 9 s (36 k-points) to 39 s (256 k-points) on 4 vCPUs (Intel Xeon), summing to 73 s.", "Our DFT code, PBEsol+U relaxation (20 atoms, 72 k-points, spin-polarised, 5 steps): 12 s on 16 vCPUs (Intel Xeon).", "Our DFT code, PBEsol+U single point with band energies (20 atoms, 150 k-points, bands at 80 k-points, spin-polarised): 27 s on 16 vCPUs (Intel Xeon).", "Our DFT code, PBEsol+U single point with band energies (20 atoms, 150 k-points, bands at 19 k-points, spin-polarised): 33 s on 4 vCPUs (Intel Xeon).", "Our DFT code, PBEsol+U DFPT permittivity and Born charges with their ground state (20 atoms, 96 k-points, further k-points of its own for the field's response, spin-polarised): 2.0 min on 16 vCPUs (Intel Xeon).", "phonopy, phonon spectrum and thermal properties from given force constants (10 atoms): 3 s on 4 vCPUs (Intel Xeon).", "phonopy, phonon density of states from given force constants (10 atoms): 2 s on 4 vCPUs (Intel Xeon).", "phonopy, phonon dispersion from given force constants (10 atoms): 1 s on 4 vCPUs (AMD EPYC).", "Together these used 10 vCPU-hours."]}}